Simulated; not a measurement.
{"formula": "CuAlS2", "space_group": "I-42d", "property": "Seebeck coefficient against doping and temperature", "of": {"carriers": "holes"}, "method": {"name": "Boltzmann equation at a constant relaxation time, on HSE06's bands with spin–orbit coupling, as our own script fitted them to its levels and r²SCAN's", "program": "The DFT code and BoltzTraP2 26.3.1", "known_error": "In our only tests with gaps over 1 eV in r²SCAN, on three oxides and TiCoSb, whose gaps reach 2.2 eV, it fell short of all 14 measured coefficients, typically by a third."}, "notes": ["BoltzTraP2 interpolated the bands from 149 k-points that symmetry leaves distinct, and misses further points near the edges by about 1 meV.", "Each mass is that of one parabolic band with as many holes and the same conductivity or Seebeck coefficient.", "The values without an axis are for grains of all orientations side by side.", "While one sign of carrier conducts, the coefficient depends on how the relaxation time changes with energy, and not on its length. The second set of values has scattering in proportion to the density of states, which in doped crystals missed measurements by more, nearly always falling short, and sometimes had the wrong sign.", "Doping only moves the Fermi level in the static crystal's bands, which is crude at 10²¹ per cm³. Phonon drag and polarons are left out, and whether the crystal can be so doped or so heated isn't calculated.", "The remaining notes are on the crystal's structure and ground state.", "r²SCAN puts Cu's and Ag's filled d levels too high, so such a compound's gap is typically 0.6 to 1.1 eV too narrow, and can close."], "structure": {"cell": {"a": 5.294, "c": 10.478}, "sites": [["Cu", "4a", 0, 0, 0], ["Al", "4b", 0, 0, 0.5], ["S", "8d", 0.2568, 0.25, 0.125]], "relaxed_in": "r²SCAN", "starting_structure": "a measured one from the Crystallography Open Database"}, "values": {"net_doping_per_cm3": [1e+18, 1e+19, 1e+20, 1e+21], "seebeck_coefficient_microvolt_per_K": {"300 K": [544, 350, 188, 94], "600 K": [706, 509, 320, 167], "900 K": [789, 590, 395, 215]}, "seebeck_coefficient_with_scattering_by_density_of_states_microvolt_per_K": {"300 K": [434, 241, 87, 24], "600 K": [571, 374, 189, 61], "900 K": [660, 462, 269, 109]}, "seebeck_coefficient_by_axis_microvolt_per_K": {"a": {"300 K": [559, 365, 196, 95], "600 K": [713, 515, 325, 168], "900 K": [792, 594, 398, 216]}, "c": {"300 K": [524, 331, 176, 93], "600 K": [696, 499, 312, 165], "900 K": [783, 585, 390, 213]}}, "conductivity_over_relaxation_time_1e18_per_ohm_m_s": {"300 K": [0.023, 0.23, 2.1, 17], "600 K": [0.018, 0.18, 1.8, 16], "900 K": [0.015, 0.15, 1.5, 14]}, "conductivity_over_relaxation_time_by_axis_1e18_per_ohm_m_s": {"a": {"300 K": [0.02, 0.19, 1.9, 16], "600 K": [0.017, 0.17, 1.7, 15], "900 K": [0.014, 0.14, 1.4, 13]}, "c": {"300 K": [0.031, 0.3, 2.5, 19], "600 K": [0.021, 0.21, 2.0, 17], "900 K": [0.017, 0.17, 1.7, 15]}}, "fermi_level_below_the_valence_band_top_eV": {"300 K": [-0.09, -0.03, 0.04, 0.17], "600 K": [-0.26, -0.14, -0.02, 0.13], "900 K": [-0.48, -0.3, -0.12, 0.08]}, "conductivity_mass_in_electron_masses": {"300 K": [1.2, 1.2, 1.4, 1.6], "600 K": [1.5, 1.5, 1.6, 1.8], "900 K": [1.9, 1.9, 1.9, 2.1]}, "seebeck_mass_in_electron_masses": {"300 K": [1.5, 1.5, 1.9, 3.3], "600 K": [2.6, 2.6, 2.8, 3.6], "900 K": [3.3, 3.3, 3.3, 3.6]}, "highest_power_factor_over_relaxation_time_1e10_W_per_m_K2_s": {"300 K": 15, "600 K": 44, "900 K": 63}, "doping_at_that_power_factor_per_cm3": {"300 K": 1e+21, "600 K": 1e+21, "900 K": 1e+21}, "seebeck_coefficient_at_that_power_factor_microvolt_per_K": {"300 K": 94, "600 K": 167, "900 K": 215}, "with_a_coefficient_of_at_least_100_microvolt_per_K": {"highest_power_factor_over_relaxation_time_1e10_W_per_m_K2_s": {"300 K": 14}, "doping_at_that_power_factor_per_cm3": {"300 K": 8e+20}, "seebeck_coefficient_at_that_power_factor_microvolt_per_K": {"300 K": 101}}, "gap_of_these_bands_eV": 3.15}, "ground_state": {"method": "r²SCAN", "program": "dft", "energy_above_hull_meV_per_atom": 0, "magnetic_order": "none"}, "notes_on_the_results": {"notes": ["The bands are r²SCAN's, corrected by a fit to HSE06's own levels at 56 k-points. Near the edges the fit misses a point that is left out of it by about 3 meV, on average.", "The bands have a gap of 3.16 eV, against a gap of 2.27 eV in r²SCAN with spin–orbit coupling.", "Within 0.3 eV of their top, the valence bands have maxima at Γ (one valley), at Γ (one valley, 0.15 eV lower) and at Γ (one valley, 0.17 eV lower).", "The highest power factor is sought among the dopings of 10¹⁷ to 10²¹ per cm³ that give the coefficient the carriers' own sign, and leave the Fermi level within 0.5 eV of the gap. At 300, 600 and 900 K it is still rising at one of those limits. At 300 K its coefficient is under 100 μV/K in size, so the carriers' own conduction of heat would leave a poor thermoelectric."]}, "run_times": {"this_property": ["r²SCAN+SOC single point with band energies, 3 runs (8 atoms, 75 k-points): from 9 s (bands at 45 k-points) to 52 s (bands at 98 k-points) on 16 vCPUs, summing to 77 s.", "r²SCAN+SOC single point with band energies, 2 runs (8 atoms, 75 k-points, bands at 8 k-points): 40 to 61 s each on 4 vCPUs (Intel Xeon).", "Gaussian-process model of a hybrid's correction to the bands, 3 runs: 1 to 3 s each on 4 vCPUs (AMD EPYC), summing to 6 s.", "HSE06+SOC single point with band energies, 2 runs (8 atoms, 32 k-points, light settings): 3.2 min (bands at 20 k-points) and 4.5 min (bands at 28 k-points) on 16 vCPUs (AMD EPYC).", "BoltzTraP2, band interpolation and Boltzmann transport (8 atoms, 18 bands, 149 irreducible k-points): 9 s on 4 vCPUs (AMD EPYC).", "BoltzTraP2, band interpolation and search for valleys (8 atoms, 18 bands, 149 irreducible k-points): 5 s on 4 vCPUs (AMD EPYC).", "Together these used 2.5 vCPU-hours."]}}